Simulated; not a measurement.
{"formula": "In3AsSe2S", "space_group": "Pmn2_1", "property": "surface energy and band edges", "of": {"face": "(1 1 0)", "termination": "S, with InSe at 0.51 Å beneath it as cut"}, "method": {"name": "r²SCAN+rVV10 on a slab, with HSE06 for the band edges that are marked so", "program": "dft", "known_error": "In our tests on ten faces, ionisation energies were on average 0.4 eV off in HSE06 and 0.8 in r²SCAN, and up to 1.1 and 1.7 too low (MgO), and seven faces' affinities 0.3 and 0.4 eV off on average, and up to 0.9 and 1.2; the surface energy is untested."}, "notes": ["The cut breaks 2.0 In–As (2.59 Å), 2.0 In–S (2.55 Å) and 2.0 In–Se (2.65 Å) bonds per nm², for the two new faces together.", "The slab is bare and stoichiometric. A learned potential (PET-OMat) chose its cut and starting positions, from which r²SCAN+rVV10 relaxed it, with its middle held. A reconstruction may have been missed."], "caution": "The crystal's structure or ground state is in some doubt; see the notes after the results.", "values": {"surface_energy_J_per_m2": 0.54, "ionisation_energy_eV": 5.67, "electron_affinity_eV": 5.17, "ionisation_energy_hse06_eV": 6.0, "electron_affinity_hse06_eV": 5.0, "gap_at_face_eV": 0.5, "tensile_surface_stress_averaged_over_directions_N_per_m": 0.0, "outer_atoms_move_out_from_slab_middle_A": {"S": -0.03}}, "structure": {"cell": {"a": 4.116, "b": 16.499, "c": 5.856}, "sites": [["In", "2a", 0, 0.0679, 0], ["In", "2a", 0, 0.5658, 0.0231], ["In", "2a", 0, 0.8007, 0.0222], ["As", "2a", 0, 0.9323, 0.7688], ["Se", "2a", 0, 0.4264, 0.8072], ["Se", "2a", 0, 0.6832, 0.7476], ["S", "2a", 0, 0.1975, 0.7792]], "relaxed_in": "r²SCAN+rVV10", "starting_structure": "a calculated one, made by putting other elements into a structure from the Materials Project or the Crystallography Open Database and relaxing it with the learned potential PET-OMat", "slab": {"atoms": 70, "thickness_A": 20.0, "surface_cell": {"a": 5.86, "b": 17.0, "gamma": 90.0}}}, "ground_state": {"method": "r²SCAN+rVV10", "program": "dft", "energy_above_hull_meV_per_atom": 36, "magnetic_order": "none"}, "notes_on_the_results": {"notes": ["The remaining notes are on the crystal's structure and ground state.", "In r²SCAN+rVV10, a gap as narrow as this crystal's is often half the real one, or less."]}, "run_times": {"this_property": ["The learned potential PET-OMat, first guess at the structure, which DFT may not use (14 atoms): 17 s on 4 vCPUs (Intel Xeon).", "The learned potential PET-OMat, screening and relaxations of candidate slabs, 3 runs (at most 128 atoms): from 77 s (1 face) to 5.5 min (14 faces) on 16 vCPUs, summing to 8.5 min.", "r²SCAN+rVV10 relaxation in a fixed cell (42 atoms, 8 k-points, cell with vacuum, 6 steps): 6 s on one H100 GPU.", "r²SCAN+rVV10 relaxation in a fixed cell, 7 runs (cell with vacuum): from 10 s (14 atoms, 24 k-points, 6 steps) to 5.2 min (70 atoms, 8 k-points, 9 steps) on 16 vCPUs, summing to 12 min.", "r²SCAN+rVV10 single point (42 atoms, 10 k-points, cell with vacuum): 4 s on one H100 GPU.", "r²SCAN+rVV10 single point, 7 runs (14 atoms): from 28 s (12 k-points, cell with vacuum) to 65 s (90 k-points) on 4 vCPUs (Intel Xeon), summing to 4.7 min.", "r²SCAN+rVV10 single point, 6 runs (cell with vacuum): from 15 s (42 atoms, 3 k-points) to 91 s (70 atoms, 10 k-points) on 16 vCPUs, summing to 4.9 min.", "r²SCAN+rVV10 single point with band energies, 4 runs (cell with vacuum): from 30 s (28 atoms, 35 k-points, bands at 33 k-points) to 6.4 min (70 atoms, 10 k-points, bands at 18 k-points) on 16 vCPUs, summing to 12 min.", "r²SCAN+rVV10 single point with band energies, 2 runs (14 atoms, bands at 1 k-point): 23 s (50 k-points) and 38 s (64 k-points) on 4 vCPUs (Intel Xeon).", "HSE06 single point with band energies (14 atoms, 50 k-points, bands at 1 k-point): 18 s on 32 vCPUs (AMD EPYC).", "HSE06 single point, 3 runs (cell with vacuum): from 18 s (14 atoms, 12 k-points) to 2.7 min (42 atoms, 3 k-points) on 16 vCPUs, summing to 3.8 min.", "Together these used 12 vCPU-hours and 10 s of an H100.", "These runs were for 4 cuts of its faces together."]}}